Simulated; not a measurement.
{"film": "Ir", "face": "Ir(211)", "precursor": "Ir(CH2CHCHCH2)Cp", "co_reactants": ["H2O"], "abbreviations": {"CpH": "cyclopentadiene, C5H6", "Cp": "cyclopentadienyl, C5H5"}, "about": "A calculated cycle of thermal atomic layer deposition (ALD), in growth on one face of the film itself, so it says nothing of nucleation on another material. Its values are calculated, and use a measurement only where they say so. The precursor and the process may never have been tried, and volatility wasn't calculated. * marks an adsorbed species, (g) a gas and (s) a solid. Formulas show which atoms are joined, and no multiple bonds.", "caveat": "In rev-vdW-DF2's tests of this slab with Cl, CO and an adatom, a finer k-mesh than the energies' moved an energy of adsorption by up to 0.008 eV (0.4%), a wider cell (where the site was the same) by 0.009 eV (0.5%), and more held layers by 0.02 eV (1.2%), where the percentages are of those energies' mean size.", "series": ["Thermal ALD on Ir(211) with H2O, in which the metal's precursor changes", "Thermal ALD on Ir(211) from Ir(CH2CHCHCH2)Cp, in which the co-reactant changes", "Thermal ALD from Ir(CH2CHCHCH2)Cp and H2O, in which the film or its face changes"], "conditions": "Ir(CH2CHCHCH2)Cp at 10 Pa for 2 s, then H2O at 100 Pa for 10 s, each followed by 5 s in vacuum.", "method": {"slab": "The slab was cut from the crystal at rev-vdW-DF2's lattice (a = 3.859 Å), and is 8.5 Å thick, with its lowest 50% of atoms held. It has (111) terraces three atoms wide, between (100) steps.", "dft": "Plane-wave PAW DFT in our DFT code. Each adsorbed fragment and each step was calculated alone on a slab about 11 to 14 Å wide. Learned potentials proposed poses and paths, and rev-vdW-DF2 gave the structures and the adsorbates' harmonic vibrations. r²SCAN+rVV10, optB88-vdW and RPBE are single points on those. optB88-vdW is close kin to rev-vdW-DF2, so their agreement shows little. RPBE has no dispersion, and can leave a molecule unbound on those structures, which acts as a false barrier to its landing, so its kinetics means little for bulky precursors.", "network": "The steps were listed by rule: the loss of each ligand, the scissions of small fragments, chosen transfers of H and of ligands, and the ways to volatile products. A step outside that list may be faster. A metal complex or silane that any of our cycles doses is taken only in the pose in which it lands, even where a step makes it on the face. Some have a form that is lower by 0.2 to about 2 eV, so such a step can be far too slow. A larger ligand breaks down only by the one or two routes that a rough search with the learned potential PET-MAD found easiest, and takes H in one order. That choice matters: for one Ru precursor, adding other cycles' carbon fragments cut the growth 7 to 600 times, and the precursor's own deposition thousands of times.", "rates": "Harmonic transition-state theory, on the adsorbates' own modes less a saddle's lowest, with those under 50 cm⁻¹ raised to that, and ideal gases with their full entropy. There's no tunnelling, and equivalent paths count once. Diffusion and a molecule's landing in its adsorbed state are assumed to have no barrier. An atom joins or leaves a solid, with no barrier, as a bare adatom. On a flat face a lone one usually lies well above the solid, so the last ligand may leave more easily at a real step or island. A metal atom can also do so with one of the face's O, as at a kink, and in a further run with one halogen. Either can give etching, which may or may not be real. Where DFT's layers of a compound film's own elements, or of Al or Zn, gather into islands, atoms also pass straight between those and the solids, which can speed etching as well as growth, though a step's values are a lone adatom's. Other atoms first have to leave theirs.", "simulation": "Our own mean-field rate equations, with 15 sites a nm² and nothing fitted to measurements, ran from the clean face for up to 100 cycles. Residues can go on building up for thousands, so even a growth that isn't marked as still changing may later fall, or stop. By-products never return, one with a metal, Si or B but no C or H leaves no faster than its vapour pressure in that functional allows (where it isn't also a reactant, and the calculated solids and 100 Pa of O2 can make it up; RPBE's is often many powers of ten above the others', and can give false etching), and the face keeps its structure. In a cycle, residues stay on top and block the face, and a solid that their chemical potentials favour is only noted. The precursor was also run by itself, on the steps that all its cycles on this face share, and once more with its metal's carbides, nitrides, oxides and phosphides free to grow and one atomic layer of the film within reach. Any carbon of its own can also become graphite, with no barrier, in a third such run, and in no other. In those three its own O, and its N except on a nitride, are crowded as its other fragments are. No other solid has a surface of its own, so the model can miss the growth of an oxide that ends a real window. The cycles ended sooner only where they repeated exactly, or were very slow to integrate. Any others are marked as still changing if their deposit varied by over 5% plus 0.005 atoms a nm² in the last 30, unless they swing. A swing's mean can depend on the time steps. Bare foreign adatoms that are under 1e-20 a site name no solid, unless the face also holds islands of them, or bare carbon chains.", "crowding": "A fragment's binding weakens as in DFT's layers of it, or of one with the same two or more atoms other than H, and steeply beyond the densest, which a small cell can make too sharp for a large ligand. Any other, and NH3, is raised by the layer's spreading pressure times its van der Waals footprint, and if it's volatile by at most its binding. Any attraction in DFT's layers is left out, unless single atoms gather into islands. A gas with a calculated vapour pressure counts as volatile above 1e-4 Pa, a sharp switch that can itself start or stop the growth. Only this cycle's own layers lend their curves, so another cycle on this face may crowd the same fragment differently. A molecule that may lie on top of the layer takes almost no room, so one that evaporates slowly can pile up past a layer. A metal complex's saddle is raised as its reactants are, and any other by the mean of its two sides. There are no hydrogen bonds between unlike species, so NH3 and H2O are hindered too much. In 5678 of our rev-vdW-DF2 calculations of a fragment or a saddle in a layer of another, made after this rule was chosen, the mean rise was 0.52 eV, and 0.80 eV by this rule, whose mean error was 0.50 eV (77% of the rises' mean size). 40% of those layers were of O, CO, Cl or F, and 75% on pure metals. A full layer can jam, since a step's products need their whole size in it, which can give a false lack of growth. Growth can be very sensitive to those sizes: making one residue 7% smaller cut one cycle's a hundredfold, and giving fragments that differ only in H their own sizes, in place of one, moved some onsets by over 200 K, in several functionals alike. The model also assumes that H crowds only H, that bare metal atoms crowd only each other, that a co-reactant's own O, N, halogen, Si, B, Al or Zn species crowd only each other (but for O beside a halide or oxide precursor), and that all the rest crowd each other. In DFT's layers those groups do crowd each other. The assumption stands in for a real layer's defects and for reactions on top of it, so the groups' amounts can add up to more than a real face holds. One further run has a single group. Where a layer was calculated in two cells, and its lone fragment binds more strongly in the wider one than in the narrower, that gain is left out, as is any smaller repulsion."}, "checks_against_measurements": ["This model missed our pass mark against published processes (70% of each outcome right, and temperatures within 50 K, better than guessing their median and 75% in order). So did an earlier version, whose cases guided its changes. It ran at its own doses, on flat faces, and is fitted to no case, but wasn't built blind to any. Growth counted, self-limited or not, at any temperature that the paper tried, unless one foreign solid stayed favoured. The figures are rev-vdW-DF2's. Its new cases are too few for a pass. Of 6 processes that grew the metal, it grew it in 3, but all of those are just old cases with one more dose. In 6 that grew an oxide or a nitride, it grew no metal, but nothing else either. For 7 precursors, its temperatures of decomposition were a mean 219 K from the published ones (42% of the absolute temperature; +162 K with its sign), or 120 K (23%; +40 K) if their carbon can become graphite, against 85 K for guessing their median. Many of the published ones are only upper bounds, and one is disputed. On the old cases, which are no test of the changes, it grew the metal in 19 of the 24 that did (RPBE in 4, and rev-vdW-DF2 in 2 if every adsorbate crowds every other), and wrongly in 3 of the 11 that didn't. It was off by 78 K (16%; +58 K) in 18 lowest reported temperatures of growth, against 47 K for guessing, and by 267 K (50%; +255 K) in 8 of decomposition, or 126 K (24%; +37 K) with graphite, against 86 K. Temperatures outside 50 to 650 °C count as those ends, and without graphite 9 of the 15 precursors didn't decompose below 650 °C. Most of the processes that grew the metal burn the ligands of Ru, Rh or Ir, and none confirms the model's growth from a chloride, or of a silicide or an aluminide.", "Against the tabulated enthalpies of 26 whole reactions of 12 precursors (halides, carbonyls and RuO₄), for each molecule of precursor, the mean absolute error was 1.57 eV (47% of the mean size) in rev-vdW-DF2, 1.59 (47%) in r²SCAN+rVV10, 1.94 (57%) in optB88-vdW and 1.76 (52%) in RPBE. Every one was too far uphill in every method, so the methods' spread doesn't show this error. VASP repeated three of them in all but RPBE, and was a further 0.05 to 0.36 eV uphill (2% to 13% of the error). In rev-vdW-DF2, 93 differences between them of over 0.3 eV (5.1 on average) were 15% off, and 95% had the right sign. So rev-vdW-DF2 missed our pass mark (0.5 eV and 15%). For 3 that burn two precursors' ligands, the mean absolute error was 5.53 eV (8.9% of the mean size) in rev-vdW-DF2, 4.46 (7.1%) in r²SCAN+rVV10, 5.67 (9.1%) in optB88-vdW and 4.88 (7.8%) in RPBE. So rev-vdW-DF2 missed our pass mark (the same).", "Against 15 barriers of small molecules on Ru, Rh, Ir and NiAl, derived from measurements (three are those of functionals that match molecular beams, one of them RPBE), the mean absolute error was 0.41 eV (46% of the mean size) in rev-vdW-DF2, 0.50 (55%) in r²SCAN+rVV10, 0.35 (39%) in optB88-vdW and 0.16 (18%) in RPBE. On average rev-vdW-DF2 put the 7 from the gas 0.56 eV (77%) too low, the 5 splittings on the surface 0.29 eV (31%) too low and the 3 recombinations 0.28 eV (22%) too high. In rev-vdW-DF2, 29 differences between them of over 0.2 eV (0.87 on average) were 58% off, and 86% had the right sign. So rev-vdW-DF2 missed our pass mark (0.2 eV and 25%, with differences under 50% off and 85% right in sign). RPBE met it. Trends between faces are barely tested. No measured case had a halogen, a precursor or a large ligand, or was on Mo or a silicide.", "Against 9 binding energies of H, O and small molecules on Ru, Rh and Ir, derived from measurements, the mean absolute error was 0.33 eV (29% of the mean size) in rev-vdW-DF2, 0.49 (43%) in r²SCAN+rVV10, 0.33 (29%) in optB88-vdW and 0.29 (25%) in RPBE. In rev-vdW-DF2, all of them were too strong. RPBE's error is mostly that of NH₃ and two alkanes, which it binds too weakly or not at all. In rev-vdW-DF2, 7 differences between them of over 0.2 eV (0.61 on average) were 25% off, and 100% had the right sign. So rev-vdW-DF2 missed our pass mark (0.2 eV and 25%, with differences under 50% off and 85% right in sign). Trends between faces are barely tested. No measured case had a halogen, a precursor or a large ligand, or was on Mo or a compound."], "this_network": {"fragments": 75, "steps": {"with a saddle": 104, "with no saddle on their lowest proposed path": 2}, "layers": 13}, "how_steps_are_given": "Each functional's list is the reaction energy and the barrier (electronic, in eV), and log10 of the rate constant per second at 200, 300 and 400 °C. All are for the bare face, and count from reactants that lie apart, so crowding changes them. A rate is the constant times each reactant's coverage, and a landing's is for one site at its dose's pressure. The bonds and the prefactor are rev-vdW-DF2's, and the prefactor goes with the electronic barrier at 300 °C. The lists of fastest steps rank only scissions, chosen transfers and desorption, and not additions or most other reverse steps, which may be faster.", "cycle": {"simulation": "rev-vdW-DF2's at 375 °C", "outcome": "self-limited growth", "its last cycle's balance for each Ir atom, to two figures, without traces but with side reactions, which an endless supply of gas can make huge": "Ir(CH2CHCHCH2)Cp(g) + 5.2 H2O(g) → Ir(s) + 0.48 CpH(g) + 0.59 CH2CHCHCH2(g) + 0.36 CH2CHCCH(g) + 2.4 CO2(g) + 0.44 CO(g) + 6.8 H2(g)", "doubt": "For its gases to leave at 375 °C, the model's crowding has to weaken their binding: CH2CHCCH's by at least 1.5 eV. On a real face they may stay, or react in another way.", "route": "One closed route along that cycle's net flows, for one unit of Ir. Others run beside it, so its net reaction needn't be the balance.", "net": {"reaction": "Ir(CH2CHCHCH2)Cp(g) + 10 H2O(g) → Ir(s) + CH2CHCHCH2(g) + 5 CO2(g) + 25/2 H2(g)", "electronic energy, and free energy at 200, 300 and 400 °C with each gas at 1 bar, in eV": {"rev-vdW-DF2": [3.28, -2.85, -3.68, -4.53], "r²SCAN+rVV10": [4.32, -1.82, -2.64, -3.49], "optB88-vdW": [2.66, -3.48, -4.3, -5.15], "RPBE": [2.95, -3.19, -4.01, -4.87]}, "agreement": "The functionals agree on the sign at 300 °C, where they differ by up to 1.66 eV, or 45% of its mean size.", "by_other_methods": {"about": "Enthalpy at 298 K, partly from measurement. The gases and the solid's free atoms are in each method, in Gaussians, with rev-vdW-DF2's vibrations. The atoms condense by their elements' measured enthalpies of sublimation (CRC Handbook, 2000), and a compound forms from its elements in rev-vdW-DF2. It has no spin–orbit coupling, whose lowering of a heavy atom would put deposition further downhill. No rate or simulation uses it. Against the tabulated enthalpies of 12 reductions of gaseous halides and oxides by H₂, the mean absolute error was 0.46 eV (20% of the mean size) in ωB97M-V, 0.55 (23%) in ωB97M(2) and 0.35 (15%) in CCSD(T). So ωB97M-V missed our pass mark (0.5 eV and 15%). On the 26 reactions by which the slabs' methods were checked, the mean absolute error was 0.72 eV (21% of the mean size) in ωB97M-V, 0.85 (25%) in ωB97M(2) and 0.32 (9.4%) in CCSD(T). On the 3 that burn ligands, the mean absolute error was 1.68 eV (2.7% of the mean size) in ωB97M-V, 1.68 (2.7%) in ωB97M(2) and 0.32 (2.1%) in CCSD(T) (on the 1 that gave a value). No scored case had Rh or Ir.", "enthalpy_at_25_°C_eV": {"CCSD(T)": 3.52, "ωB97M-V": 3.34, "ωB97M(2)": 3.75}}}, "doses": [{"dose": "Ir(CH2CHCHCH2)Cp", "sum": "Ir(CH2CHCHCH2)Cp(g) → Ir(s) + CH2CHCHCH2(g) + CCHCHCC* + 3/2 H2(g)", "steps": [{"step": "Ir(CH2CHCHCH2)Cp(g) → Ir(CH2CHCHCH2)(Cp)*", "rev-vdW-DF2": [-4.46, 0.0, 3.7, 3.6, 3.6], "r²SCAN+rVV10": [-5.11, 0.0, 3.7, 3.6, 3.6], "optB88-vdW": [-4.29, 0.0, 3.7, 3.6, 3.6], "RPBE": [-1.84, 0.0, 3.7, 3.6, 3.6]}, {"step": "Ir(CH2CHCHCH2)(Cp)* → Ir(Cp)* + CH2CHCHCH2*", "rev-vdW-DF2": [-1.85, 0.16, 11.8, 12.1, 12.3], "r²SCAN+rVV10": [-1.88, 0.16, 11.9, 12.1, 12.3], "optB88-vdW": [-1.89, 0.17, 11.8, 12.0, 12.2], "RPBE": [-2.25, 0.14, 12.1, 12.3, 12.4], "bonds_at_the_saddle": "Ir–C 2.67 Å", "log10_prefactor": 13.5}, {"step": "Ir(Cp)* → Ir* + (Cp)*", "note": "Its lowest proposed path only rose, with no saddle, so the barrier is a lower bound for that path.", "rev-vdW-DF2": [-0.03, 0.61, 6.9, 8.0, 8.7], "r²SCAN+rVV10": [-0.06, 0.65, 6.4, 7.6, 8.4], "optB88-vdW": [-0.01, 0.54, 7.6, 8.5, 9.2], "RPBE": [0.07, 0.66, 6.3, 7.5, 8.3], "log10_prefactor": 13.3}, {"step": "(Cp)* → cyclo[CCHCHCHCH]* + H*", "rev-vdW-DF2": [0.11, 1.16, 2.7, 4.6, 6.0], "r²SCAN+rVV10": [-0.1, 1.06, 3.8, 5.5, 6.7], "optB88-vdW": [0.25, 1.3, 1.2, 3.4, 4.9], "RPBE": [0.51, 1.56, -1.6, 1.1, 3.0], "bonds_at_the_saddle": "C–H 1.48 Å", "log10_prefactor": 14.8}, {"step": "cyclo[CCHCHCHCH]* → CHCHCHCHC*", "rev-vdW-DF2": [-0.24, 1.07, 1.9, 3.9, 5.2], "r²SCAN+rVV10": [-0.19, 1.06, 2.0, 4.0, 5.3], "optB88-vdW": [-0.29, 1.13, 1.3, 3.3, 4.8], "RPBE": [-0.46, 1.06, 2.0, 4.0, 5.3], "bonds_at_the_saddle": "C–C 2.01 Å", "log10_prefactor": 13.3}, {"step": "CHCHCHCHC* → CCHCHCHC* + H*", "rev-vdW-DF2": [-0.28, 0.38, 10.7, 11.3, 11.7], "r²SCAN+rVV10": [-0.33, 0.32, 11.4, 11.9, 12.2], "optB88-vdW": [-0.19, 0.41, 10.4, 11.0, 11.4], "RPBE": [-0.08, 0.38, 10.7, 11.3, 11.7], "bonds_at_the_saddle": "C–H 1.38 Å", "log10_prefactor": 14.6}, {"step": "CCHCHCHC* → CCHCHCC* + H*", "rev-vdW-DF2": [-0.01, 0.83, 5.9, 7.2, 8.1], "r²SCAN+rVV10": [-0.2, 0.75, 6.8, 7.9, 8.8], "optB88-vdW": [0.1, 0.96, 4.5, 6.0, 7.1], "RPBE": [-0.12, 0.91, 5.0, 6.5, 7.5], "bonds_at_the_saddle": "C–H 1.61 Å", "log10_prefactor": 14.5}, {"step": "CH2CHCHCH2* → CH2CHCHCH2(g)", "rev-vdW-DF2": [3.38, 3.38, -17.4, -11.2, -6.9], "r²SCAN+rVV10": [3.8, 3.8, -21.8, -14.9, -10.0], "optB88-vdW": [3.26, 3.26, -16.0, -10.1, -5.9], "RPBE": [2.25, 2.25, -5.4, -1.3, 1.6], "log10_prefactor": 18.5}, {"step": "2 H* → H2*, with no saddle by assumption", "times": "3/2", "note": "Many starts of H2* fell apart as they relaxed on the learned potential PET-MAD, so the simulation lets it split and rejoin with no saddle, beside any path that has one. DFT didn't test that.", "reaction_energy_eV": {"rev-vdW-DF2": 1.48, "r²SCAN+rVV10": 1.76, "optB88-vdW": 1.35, "RPBE": 1.31}}, {"step": "H2* → H2(g)", "times": "3/2", "rev-vdW-DF2": [0.06, 0.06, 11.6, 11.6, 11.5], "r²SCAN+rVV10": [0.07, 0.07, 11.5, 11.5, 11.4], "optB88-vdW": [0.07, 0.07, 11.4, 11.4, 11.4], "RPBE": [-0.02, 0.0, 12.4, 12.2, 12.1], "log10_prefactor": 12.1}, {"step": "Ir* → Ir(s)", "reaction_energy_eV": {"rev-vdW-DF2": -0.52, "r²SCAN+rVV10": -0.51, "optB88-vdW": -0.49, "RPBE": -0.47}}]}, {"dose": "H2O", "sum": "CCHCHCC* + 10 H2O(g) → 5 CO2(g) + 11 H2(g)", "steps": [{"step": "CCHCHCC* → CCHCHC* + C*", "rev-vdW-DF2": [-0.04, 1.28, 0.4, 2.7, 4.4], "r²SCAN+rVV10": [-0.12, 1.35, -0.3, 2.1, 3.8], "optB88-vdW": [-0.05, 1.14, 1.9, 4.0, 5.4], "RPBE": [-0.05, 1.12, 2.1, 4.1, 5.5], "bonds_at_the_saddle": "C–C 2.39 Å", "log10_prefactor": 14.0}, {"step": "CCHCHC* → CHCHC* + C*", "rev-vdW-DF2": [-0.35, 1.17, 1.0, 3.1, 4.6], "r²SCAN+rVV10": [-0.51, 1.11, 1.6, 3.6, 5.0], "optB88-vdW": [-0.35, 1.21, 0.6, 2.8, 4.3], "RPBE": [-0.3, 1.25, 0.2, 2.4, 4.0], "bonds_at_the_saddle": "C–C 1.73 Å", "log10_prefactor": 13.4}, {"step": "CHCHC* → CHC* + CH*", "rev-vdW-DF2": [-0.16, 1.4, -1.1, 1.4, 3.2], "r²SCAN+rVV10": [-0.22, 1.37, -0.8, 1.6, 3.4], "optB88-vdW": [-0.1, 1.43, -1.5, 1.1, 2.9], "RPBE": [-0.15, 1.45, -1.6, 1.0, 2.8], "bonds_at_the_saddle": "C–C 2.07 Å", "log10_prefactor": 13.7}, {"step": "H2O(g) → H2O*", "times": "10", "rev-vdW-DF2": [-0.72, 0.0, 5.3, 5.2, 5.2], "r²SCAN+rVV10": [-0.9, 0.0, 5.3, 5.2, 5.2], "optB88-vdW": [-0.71, 0.0, 5.3, 5.2, 5.2], "RPBE": [-0.29, 0.0, 5.3, 5.2, 5.2]}, {"step": "CHC* → CH* + C*", "rev-vdW-DF2": [0.23, 1.35, -0.8, 1.7, 3.4], "r²SCAN+rVV10": [0.16, 1.33, -0.7, 1.8, 3.5], "optB88-vdW": [0.19, 1.31, -0.4, 1.9, 3.6], "RPBE": [0.15, 1.32, -0.5, 1.9, 3.6], "bonds_at_the_saddle": "C–C 2.28 Å", "log10_prefactor": 13.5}, {"step": "CH* → C* + H*", "times": "2", "rev-vdW-DF2": [0.05, 0.94, 4.4, 6.0, 7.1], "r²SCAN+rVV10": [-0.08, 0.89, 4.9, 6.4, 7.4], "optB88-vdW": [0.09, 0.99, 3.9, 5.5, 6.7], "RPBE": [0.12, 0.99, 3.9, 5.5, 6.7], "bonds_at_the_saddle": "C–H 1.51 Å", "log10_prefactor": 14.2}, {"step": "2 H* → H2*, with no saddle by assumption", "times": "11", "values": "as above"}, {"step": "H2* → H2(g)", "times": "11", "values": "as above"}, {"step": "CO2* → CO2(g)", "times": "5", "rev-vdW-DF2": [0.62, 0.62, 9.2, 10.3, 11.0], "r²SCAN+rVV10": [0.79, 0.79, 7.4, 8.8, 9.7], "optB88-vdW": [0.61, 0.61, 9.3, 10.3, 11.1], "RPBE": [0.07, 0.07, 13.0, 13.1, 13.1], "log10_prefactor": 15.7}, {"step": "H2O* + O* → 2 OH*", "times": "10", "rev-vdW-DF2": [-0.44, 0.33, 9.3, 9.7, 10.0], "r²SCAN+rVV10": [-0.52, 0.4, 8.5, 9.1, 9.4], "optB88-vdW": [-0.45, 0.33, 9.2, 9.6, 9.9], "RPBE": [-0.38, 0.28, 9.8, 10.1, 10.3], "bonds_at_the_saddle": "O–H 1.16 Å, H–O 1.27 Å", "log10_prefactor": 12.6}, {"step": "OH* → H* + O*", "times": "20", "rev-vdW-DF2": [-0.29, 0.95, 4.5, 5.9, 7.0], "r²SCAN+rVV10": [-0.32, 0.99, 4.1, 5.6, 6.7], "optB88-vdW": [-0.26, 1.01, 3.9, 5.4, 6.5], "RPBE": [-0.27, 1.06, 3.2, 4.9, 6.1], "bonds_at_the_saddle": "O–H 1.39 Å", "log10_prefactor": 14.3}, {"step": "C* + O* → CO*", "times": "5", "rev-vdW-DF2": [-0.77, 1.3, -0.9, 1.5, 3.2], "r²SCAN+rVV10": [-0.7, 1.4, -1.9, 0.7, 2.5], "optB88-vdW": [-0.83, 1.34, -1.3, 1.1, 2.9], "RPBE": [-1.08, 1.45, -2.5, 0.2, 2.1], "bonds_at_the_saddle": "C–O 1.97 Å", "log10_prefactor": 13.0}, {"step": "CO* + O* → CO2*", "times": "5", "rev-vdW-DF2": [1.27, 1.66, -5.4, -2.3, -0.1], "r²SCAN+rVV10": [1.4, 1.81, -7.0, -3.6, -1.3], "optB88-vdW": [1.28, 1.67, -5.5, -2.4, -0.2], "RPBE": [1.3, 1.84, -7.3, -3.9, -1.5], "bonds_at_the_saddle": "C–O 1.68 Å", "log10_prefactor": 12.3}]}]}, "competing_reactions": {"fastest_steps_of_each_reactant_and_ligand": {"Ir(CH2CHCHCH2)(Cp)*": [{"step": "Ir(CH2CHCHCH2)(Cp)* → Ir(CH2CHCHCH2)* + (Cp)*", "note": "Its top is the highest of several saddles.", "rev-vdW-DF2": [-1.84, 0.04, 12.3, 12.4, 12.5], "r²SCAN+rVV10": [-1.92, 0.05, 12.3, 12.4, 12.4], "optB88-vdW": [-1.84, 0.02, 12.6, 12.6, 12.6], "RPBE": [-2.14, 0.05, 12.2, 12.3, 12.4], "bonds_at_the_saddle": "Ir–C 2.22 Å", "log10_prefactor": 12.8}, {"step": "Ir(CH2CHCHCH2)(Cp)* → Ir(Cp)* + CH2CHCHCH2*", "values": "as above"}, {"step": "Ir(CH2CHCHCH2)(Cp)* → Ir(CH2CHCCH2)(Cp)* + H*", "note": "Its top is the highest of several saddles.", "rev-vdW-DF2": [-1.29, 0.28, 11.7, 12.0, 12.3], "r²SCAN+rVV10": [-1.39, 0.33, 11.2, 11.7, 12.0], "optB88-vdW": [-1.24, 0.25, 12.1, 12.4, 12.6], "RPBE": [-1.4, 0.28, 11.7, 12.1, 12.4], "bonds_at_the_saddle": "C–H 1.46 Å", "log10_prefactor": 14.6}, {"step": "Ir(CH2CHCHCH2)(Cp)* → Ir(CH2CHCHCH2)Cp(g)", "rev-vdW-DF2": [4.46, 4.46, -28.8, -20.4, -14.6], "r²SCAN+rVV10": [5.11, 5.11, -35.6, -26.1, -19.5], "optB88-vdW": [4.29, 4.29, -27.0, -18.9, -13.4], "RPBE": [1.84, 1.84, -0.8, 2.6, 5.0], "log10_prefactor": 18.8}], "H2O*": [{"step": "H2O* + O* → 2 OH*", "values": "as above"}, {"step": "H2O* → H2O(g)", "rev-vdW-DF2": [0.72, 0.72, 7.8, 9.0, 9.7], "r²SCAN+rVV10": [0.9, 0.9, 5.9, 7.4, 8.4], "optB88-vdW": [0.71, 0.71, 8.0, 9.1, 9.8], "RPBE": [0.29, 0.29, 12.4, 12.8, 13.0], "log10_prefactor": 15.3}, {"step": "H2O* → OH* + H*", "rev-vdW-DF2": [-0.73, 0.62, 7.1, 8.0, 8.5], "r²SCAN+rVV10": [-0.84, 0.68, 6.4, 7.3, 8.0], "optB88-vdW": [-0.72, 0.63, 6.9, 7.8, 8.4], "RPBE": [-0.65, 0.64, 6.8, 7.7, 8.3], "bonds_at_the_saddle": "O–H 1.41 Å", "log10_prefactor": 13.4}], "CH2CHCHCH2*": [{"step": "CH2CHCHCH2* → CH2CHCCH2* + H*", "rev-vdW-DF2": [0.2, 0.84, 4.8, 6.2, 7.2], "r²SCAN+rVV10": [0.1, 0.78, 5.4, 6.7, 7.6], "optB88-vdW": [0.28, 0.93, 3.8, 5.4, 6.5], "RPBE": [0.36, 1.0, 3.1, 4.8, 6.0], "bonds_at_the_saddle": "C–H 1.46 Å", "log10_prefactor": 13.5}, {"step": "CH2CHCHCH2* → CH2CHCHCH2(g)", "values": "as above"}], "(Cp)*": [{"step": "(Cp)* → cyclo[CCHCHCHCH]* + H*", "values": "as above"}]}, "the_precursor_alone": {"about": "One dose and purge of the precursor on the clean face at 400 °C, in rev-vdW-DF2's simulation.", "gases_given_off_less_taken_up_per_nm2": {"H2(g)": 6.6, "Ir(CH2CHCHCH2)Cp(g)": -6.5, "CH2CHCHCH2(g)": 3.9, "CpH(g)": 3.1, "CH2CHCCH(g)": 2.4, "C2H2(g)": 0.042}, "left_on_each_nm2": {"CCHCHCC*": 3.1, "CCHC*": 0.9}, "doubt": "For its gases to leave at 400 °C, the model's crowding has to weaken their binding: CH2CHCCH's by at least 1.4 eV. On a real face they may stay, or react in another way.", "one_of_its_routes": "Ir(CH2CHCHCH2)Cp(g) → Ir(s) + 3/4 CpH(g) + CH2CHCHCH2(g) + 1/4 CCHCHCC*", "steps": [{"step": "Ir(CH2CHCHCH2)Cp(g) → Ir(CH2CHCHCH2)(Cp)*", "values": "as above"}, {"step": "Ir(CH2CHCHCH2)(Cp)* → Ir(Cp)* + CH2CHCHCH2*", "values": "as above"}, {"step": "Ir(Cp)* → Ir* + (Cp)*", "values": "as above"}, {"step": "(Cp)* → cyclo[CCHCHCHCH]* + H*", "times": "1/4", "values": "as above"}, {"step": "cyclo[CCHCHCHCH]* → CHCHCHCHC*", "times": "1/4", "values": "as above"}, {"step": "CHCHCHCHC* → CCHCHCHC* + H*", "times": "1/4", "values": "as above"}, {"step": "CCHCHCHC* → CCHCHCC* + H*", "times": "1/4", "values": "as above"}, {"step": "(Cp)* + H* → CpH*", "times": "3/4", "rev-vdW-DF2": [0.3, 1.01, 2.0, 3.9, 5.3], "r²SCAN+rVV10": [0.38, 1.07, 1.4, 3.4, 4.8], "optB88-vdW": [0.21, 1.03, 1.8, 3.7, 5.1], "RPBE": [0.13, 1.02, 1.8, 3.8, 5.1], "bonds_at_the_saddle": "C–H 1.46 Å", "log10_prefactor": 12.8}, {"step": "CpH* → CpH(g)", "times": "3/4", "rev-vdW-DF2": [3.32, 3.32, -16.3, -10.3, -6.2], "r²SCAN+rVV10": [3.75, 3.75, -21.0, -14.2, -9.4], "optB88-vdW": [3.2, 3.2, -15.1, -9.3, -5.3], "RPBE": [2.1, 2.1, -3.4, 0.4, 3.0], "log10_prefactor": 18.9}, {"step": "CH2CHCHCH2* → CH2CHCHCH2(g)", "values": "as above"}, {"step": "Ir* → Ir(s)", "values": "as above"}]}, "by_thermodynamics": {"about": "Each reactant's most favourable overall reaction by itself or with the film, whatever its rate, among the calculated solids and this network's gases, by rev-vdW-DF2's free energy at 300 °C.", "Ir(CH2CHCHCH2)Cp": {"reaction": "Ir(CH2CHCHCH2)Cp(g) → Ir(s) + 25/4 C(s) + 11/4 CH4(g)", "electronic energy, and free energy at 200, 300 and 400 °C with each gas at 1 bar, in eV": {"rev-vdW-DF2": [-5.25, -6.23, -6.42, -6.59], "r²SCAN+rVV10": [-5.4, -6.39, -6.57, -6.75], "optB88-vdW": [-5.38, -6.36, -6.55, -6.72], "RPBE": [-4.21, -5.2, -5.38, -5.56]}, "agreement": "The functionals agree on the sign at 300 °C, where they differ by up to 1.19 eV, or 19% of its mean size."}, "H2O": "none"}, "decomposition_in_the_gas": {"method": "Single points in Gaussian bases in our DFT code, on PBE0-D3(BJ) structures, for the single steps that a search with the learned potential OrbMol-v2 found likeliest. Saddles have transition-state theory's rates, and bonds that break without one a ceiling, from rejoining at every collision. The rates are for 10 Pa of the vapour in 100 Pa of N2, and are forward ones alone, so less is lost where the products rejoin. Surfaces, chains and routes of several steps aren't counted, and can be far faster. Against 5 measured rates of silanes' and aluminium alkyls' eliminations at high pressure, the rates were off by a mean factor of 18.1 in ωB97M-V, 19.8 in PBE0-D3(BJ) and 86.0 in r²SCAN-D4. As free-energy barriers, in ωB97M-V, 8 differences between them of over 0.2 eV (0.68 on average) were 29% off, and 100% had the right sign. So ωB97M-V missed our pass mark (tenfold, with differences under 50% off and 85% right in sign). No transition metal's rate was checked, nor the slowing at low pressure. These rates aren't in the simulation.", "Ir(CH2CHCHCH2)Cp": {"fastest_at_400_°C": "Ir(CH2CHCHCH2)Cp → IrCp + CH2CHCHCH2", "log10 of a ceiling on the calculated channels' forward rate per second at 200, 300 and 400 °C": {"ωB97M-V": [-28.4, -20.1, -14.1], "PBE0-D3(BJ)": [-26.9, -19.2, -13.7], "r²SCAN-D4": [-26.0, -18.4, -13.0], "ωB97M(2)": [-28.5, -20.4, -14.8], "CCSD(T)": [-28.2, -20.2, -14.5]}}, "H2O": {"fastest_at_400_°C": "H2O → OH + H", "log10 of a ceiling on the calculated channels' forward rate per second at 200, 300 and 400 °C": {"ωB97M-V": [-45.4, -36.0, -29.4], "PBE0-D3(BJ)": [-44.1, -35.0, -28.5], "r²SCAN-D4": [-44.1, -34.9, -28.5], "ωB97M(2)": [-45.7, -36.3, -29.6], "CCSD(T)": [-45.7, -36.3, -29.6]}}}}, "simulated_growth": {"about": "Simulated every 25 °C. Growth is the metal's atoms a nm² in the last cycle, and counts from 0.15. It's unlimited, as in chemical vapour deposition, if it's over 30 or if a dose of the precursor by itself still deposits over a quarter as much after 200 to 1,900 s of it, on the shared steps, which lack any traps or routes that this cycle's add. That deposit may then still be changing, by tenfold or more. What one reactant deposits otherwise is named at about that share, and etching is a net loss of the metal. Such rates assume an endless supply of gas. Self-limited growth needn't be saturated, since the cycle may clear the residues that stop a reactant by itself. A window is where growth is self-limited, the metal's share of the deposit is within 9 at.% of the film's, the precursor doesn't go on depositing with its residues, and no foreign solid is named. One is named only if it's favoured at the end of every dose (in unlimited growth, of the precursor's), among the elements and the incomplete set of compounds, nearly all binary, that were calculated. The face also has to hold over one atom a nm² of each of its foreign elements, even if only in whole ligands, so a solid may be favoured within a window too. Of several, the one that gains most for each of its atoms is named, though another may be more stable. All four functionals put every checked deposition from a halide, a carbonyl or RuO4 too far uphill, by about half of its enthalpy's mean size, so a lack of growth, or etching, may be false even where they agree.", "doubt": "In the model all sites are alike, and each fragment and top has the best place that was found, so on this face every site can act as the step's edge, and the terraces have no paths of their own. As the precursor lands, a ligand already lets go of much of its hold on the metal, so its binding includes that, and its first barriers aren't those of the whole molecule. Whether a search finds such a form is partly chance, and can make similar precursors' binding differ by over 2 eV. The precursor's carbon has no sink in the model's main runs, so any that stays shuts the face, and limits the growth by assumption. A lack of deposition by the precursor alone, or a window's upper end, is therefore no sign that it's stable. In the other limit, if its carbon can also become graphite with no barrier, which may be too easy, the precursor alone first goes on depositing at 375 °C in rev-vdW-DF2. Only bare C atoms and chains become graphite, so any other fragments can jam the face, and delay that by over 100 K. Whether rev-vdW-DF2 has a window rests on which adsorbates are assumed to crowd each other.", "rev-vdW-DF2": {"outcomes": {"50 to 325 °C": "no growth of Ir, with solid C favoured", "350 to 650 °C": "self-limited growth"}, "°C": [100, 150, 200, 250, 300, 350, 400], "Ir in a cycle": [0, 0.015, 0, 0, 0, 8.5, 5.7], "Ir from the precursor alone, with no sink for its carbon": [0, 0.012, 0.007, 0, 0, 0, 0], "Ir from the precursor alone, if its residues can form solids, and its carbon graphite, with no barrier": [0, 0.012, 0.0073, 0, 0.016, 0.016, 7.2], "still_changing_in_the_last_cycle": "175 to 200 °C", "earlier_cycles_that_did_grow_where_the_last_doesn't,_if_ten_or_more": {"200 °C": 26}, "C left in broken ligands by its first dose": [8.6, 8.6, 8.9, 16, 18, 18, 18], "at_325_°C_where_the_cycles_give_no_growth": {"left_on_each_nm2": {"O*": 7.2, "CCHC*": 5.4, "CCHCHCC*": 0.098}, "most_limiting_step": "CCHCHCC* → CCHCHC* + C*, in the dose and purge of H2O. Its barrier on the bare face is 1.28 eV. Made ten times faster both ways, it raises the growth a few cycles later from 0.0032 to 10, the most of 26 tried that pile up no residue. Over the last 20 of 200 more cycles the mean growth is 10 with that haste, and 0.003 without."}}, "r²SCAN+rVV10": {"outcomes": {"50 to 375 °C": "no growth of Ir, with solid C favoured", "400 to 650 °C": "self-limited growth"}, "°C": [100, 150, 200, 250, 300, 350, 400], "Ir in a cycle": [0, 0, 0.0064, 0, 0, 0, 4.2], "Ir from the precursor alone, with no sink for its carbon": [0, 0, 0.014, 0, 0, 0, 0], "Ir from the precursor alone, if its residues can form solids, and its carbon graphite, with no barrier": [0, 0, 0.015, 0, 0, 0.023, 5.1], "still_changing_in_the_last_cycle": "200 °C", "C left in broken ligands by its first dose": [9.6, 9.7, 11, 14, 18, 18, 18], "at_375_°C_where_the_cycles_give_no_growth": {"left_on_each_nm2": {"O*": 9.0, "CCHC*": 5.4, "CCHCHCC*": 0.1}, "most_limiting_step": "CCHCHCC* → CCHCHC* + C*, in the dose and purge of H2O. Its barrier on the bare face is 1.35 eV. Made ten times faster both ways, it raises the growth a few cycles later from 0.003 to 4.9, the most of 22 tried that pile up no residue. Over the last 20 of 200 more cycles the mean growth is 4.9 with that haste, and 0.0028 without."}}, "optB88-vdW": {"outcomes": {"50 to 275 °C": "no growth of Ir, with solid C favoured", "300 to 625 °C": "self-limited growth", "650 °C": "unlimited growth, with solid C favoured"}, "°C": [100, 150, 200, 250, 300, 350, 400], "Ir in a cycle": [0.0064, 0.02, 0, 0, 22, 15, 9.8], "Ir from the precursor alone, with no sink for its carbon": [0, 0.029, 0.0081, 0, 0, 0, 0], "Ir from the precursor alone, if its residues can form solids, and its carbon graphite, with no barrier": [0, 0.029, 0.0088, 0.025, 0, 22, 16], "still_changing_in_the_last_cycle": "175 °C", "earlier_cycles_that_did_grow_where_the_last_doesn't,_if_ten_or_more": {"175 °C": 16, "200 °C": 25}, "C left in broken ligands by its first dose": [8.3, 8.3, 8.7, 16, 18, 18, 18], "at_275_°C_where_the_cycles_give_no_growth": {"left_on_each_nm2": {"O*": 6.8, "CCHC*": 5.4, "CCHCHCC*": 0.11}, "most_limiting_step": "CCHCHCC* → CCHCHC* + C*, in the dose and purge of H2O. Its barrier on the bare face is 1.14 eV. Made ten times faster both ways, it raises the growth a few cycles later from 0.00085 to 26, the most of 20 tried that pile up no residue. Over the last 20 of 200 more cycles the mean growth is 26 with that haste, and 0.00024 without."}}, "RPBE": {"outcomes": {"50 to 225 °C": "no growth of Ir, with solid C favoured", "250 to 275 °C": "self-limited growth, with solid C favoured", "300 to 650 °C": "self-limited growth"}, "°C": [100, 150, 200, 250, 300, 350, 400], "Ir in a cycle": [0, 0, 0, 0.83, 6.2, 5.6, 4.1], "Ir from the precursor alone, with no sink for its carbon": [0, 0.027, 0, 0, 0, 0, 0], "Ir from the precursor alone, if its residues can form solids, and its carbon graphite, with no barrier": [0, 0.027, 0, 0, 7.6, 8.9, 18], "still_changing_in_the_last_cycle": "75 °C", "earlier_cycles_that_did_grow_where_the_last_doesn't,_if_ten_or_more": {"75 °C": 18, "100 °C": 15, "125 °C": 14, "150 °C": 27, "175 °C": 16, "200 °C": 16}, "C left in broken ligands by its first dose": [2.6, 3.1, 7.5, 13, 14, 16, 16], "at_225_°C_where_the_cycles_give_no_growth": {"left_on_each_nm2": {"CCHC*": 4.1, "O*": 3.7, "CHCHC*": 1.4}, "most_limiting_step": "CCHC* → CHC* + C*, in the dose and purge of H2O. Its barrier on the bare face is 1.16 eV. Made ten times faster both ways, it raises the growth a few cycles later from 0.00044 to 0.01, the most of 24 tried that pile up no residue. Over the last 20 of 200 more cycles the mean growth is 0.012 with that haste, and 0.00034 without."}}, "rev-vdW-DF2, if every adsorbate crowds every other": {"50 to 600 °C": "no growth of Ir, with solid C favoured", "625 °C": "self-limited growth, with solid C favoured", "650 °C": "unlimited growth, with solid C favoured"}}, "one_simulated_cycle": {"about": "Cycle 10 of rev-vdW-DF2's simulation at 375 °C, on each nm². Only the largest amounts are given.", "doses": [{"dose": "Ir(CH2CHCHCH2)Cp", "gases_given_off_less_taken_up": {"Ir(CH2CHCHCH2)Cp(g)": -6.8, "H2(g)": 4.7, "CH2CHCHCH2(g)": 4.0, "CpH(g)": 3.2, "H2O(g)": 3.2, "CO(g)": 2.8, "CH2CHCCH(g)": 2.4}, "left_after_its_purge": {"CCHC*": 4.3, "CCHCHCC*": 0.52, "CHCHC*": 0.24}}, {"dose": "H2O", "gases_given_off_less_taken_up": {"H2(g)": 42, "H2O(g)": -39, "CO2(g)": 16, "CO(g)": 0.21}, "left_after_its_purge": {"O*": 6.0}}]}, "simulated_window_up_to_400_°C": {"rev-vdW-DF2": "350 to 400 °C", "r²SCAN+rVV10": "400 °C", "optB88-vdW": "300 to 400 °C", "RPBE": "300 to 400 °C", "agreement": "All have one, and share 400 °C.", "rev-vdW-DF2, if every adsorbate crowds every other": "none", "what the precursor's own deposition leaves of each window if its carbon can also become graphite with no barrier": {"rev-vdW-DF2": "350 °C", "r²SCAN+rVV10": "none", "optB88-vdW": "300 to 325 °C", "RPBE": "none"}, "caveat": "Within rev-vdW-DF2's window, a long dose of the precursor by itself favours solid C. It might go on decomposing on that solid, which the model can't show, so a real window may end far lower.", "solids_within_a_cycle": "At 375 °C rev-vdW-DF2 favours solid C after Ir(CH2CHCHCH2)Cp, by 0.94 eV an atom. The model keeps such atoms on top, for another dose to remove, so a real film may be less pure, or that solid.", "self-limited growth, without the window's other conditions": {"rev-vdW-DF2": "350 to 400 °C", "r²SCAN+rVV10": "400 °C", "optB88-vdW": "300 to 400 °C", "RPBE": "250 to 400 °C"}}}